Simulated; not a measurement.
{"material": "VRh₃ on BP(001)", "family": "metallic compounds on III–V and II–VI semiconductors", "design": {"semiconductor": "BP", "face": "(001)", "contact": "VRh3"}, "name": "VRh₃ on BP(001)", "semiconductor": "BP", "semiconductor_face": "(001)", "contact": "VRh3", "contact_structure": "relaxed from COD 1523066", "contact_space_group": "Pm-3m", "spin": "none, so any magnetic order is left out", "terminating_element": null, "segregated_element": null, "method": "Periodic cells of alternating semiconductor and contact, each with two interfaces and its own orientation of the contact, which takes the strain. The learned potential PET-MAD chose each cell's endings and arrangement. Our DFT code then relaxed all but the semiconductor's middle in r²SCAN (PAW, 480 eV). A barrier joins r²SCAN's Fermi level to the bulk's HSE06 band edges through the electrostatic potential in that middle, with spin–orbit coupling in the valence edge. It and the interface energy are means of the cell's two interfaces. The interface energy is against the bulk semiconductor and the strained contact, whose strain energy is the learned potential's, at the chemical potentials given, which are in the middle of any range that is left free, and against the pure element for any added atoms. That with no reservoir has each cell at the potentials that favour it least, of those that the two crystals allow. A relaxation has settled once its forces are under 0.12 eV/Å and the next step promises under 0.03 eV, or once they are under 0.35 eV/Å and two steps have gained under 0.03 eV.", "check_against_measurements": {"summary": "This method failed its comparison with measurements on such contacts. Against 47 published barriers of cleanly laid contacts on III–V crystals, nearly all pure metals and two on an antimony-covered face, it was 0.30 eV off (root mean square), and 0.19 eV too low on average. The difference between two contacts on one crystal was 0.22 eV off, which is worse than the 0.17 eV of predicting none, though the difference between two semiconductors under one metal did beat that. These compounds, the ordered alloys and interface energies are unchecked. So these values are this method's, and aren't known to be a real contact's.", "properties": {}}, "notes": ["with one cell, the barrier is that of the arrangement found, and another search could give a different one", "every interface is clean and at 0 K; the search lets the outer 3 to 4 Å of each crystal mix, which for a reactive metal can take up most or all of the contact, as that may be only 11 Å thick", "the search is short and can miss the lowest arrangement, and the barriers have no image lowering or band bending", "the k-mesh is shifted to leave out the zone's centre, so states at a band's very edge aren't sampled; a negative barrier means that the Fermi level lies in the band, and its size is rough", "VASP supplied the band edges' small steps from the k-mesh to the true extrema, and the spin–orbit shift"], "caution": "Some of these results are doubtful; see the notes after them.", "electron_barrier_eV": 1.4, "hole_barrier_eV": 0.55, "hse06_band_gap_eV": 1.95, "interface_energy_J_per_m2": 1.19, "interface_energy_with_no_reservoir_J_per_m2": 1.91, "values_are": "means over the cells", "cells_without_a_result": 0, "barrier_standard_error_eV": 0.14, "barrier_standard_error_is": "from the 0.14 eV by which such a contact's cells usually scatter", "chemical_potentials_against_the_elements_eV": {"B": -0.48, "P": -0.48, "V": -0.83, "Rh": -0.28}, "cells": [{"contact_face": "(110)", "contact_strains_percent": [4.0, -1.9], "area_angstrom2": 61.6, "formula": "B60P68Rh51V15", "electron_barrier_eV": 1.4, "hole_barrier_eV": 0.55, "interface_energy_J_per_m2": 1.19, "k_mesh": [4, 4, 1], "largest_force_eV_per_angstrom": 0.11, "relaxation_settled": true, "thickest_mixed_layer_angstrom": 1.2, "contact_atoms": 66, "contact_atoms_over_3.6_angstrom_from_the_semiconductors": 42, "structure_from_the_learned_potential": {"lattice_angstrom": [[6.409, 0.0, 0.0], [0.0, 9.614, 0.0], [0.284, -4.564, 39.885]], "species": ["Rh", "Rh", "Rh", "Rh", "Rh", "Rh", "V", "Rh", "V", "V", "Rh", "Rh", "Rh", "Rh", "Rh", "Rh", "Rh", "Rh", "P", "P", "P", "P", "P", "P", "P", "B", "B", "B", "B", "B", "B", "P", "P", "P", "P", "P", "P", "B", "B", "B", "B", "B", "B", "P", "P", "P", "P", "P", "P", "B", "B", "B", "B", "B", "B", "P", "P", "P", "P", "P", "P", "B", "B", "B", "B", "B", "B", "P", "P", "P", "P", "P", "P", "B", "B", "B", "B", "B", "B", "P", "P", "P", "P", "P", "P", "B", "B", "B", "B", "B", "B", "P", "P", "P", "P", "P", "P", "B", "B", "B", "B", "B", "B", "P", "P", "P", "P", "P", "P", "B", "B", "B", "B", "B", "B", "P", "P", "P", "P", "P", "P", "B", "B", "B", "B", "B", "B", "P", "P", "P", "P", "P", "P", "B", "B", "B", "B", "B", "B", "P", "P", "P", "P", "P", "P", "Rh", "Rh", "Rh", "Rh", "Rh", "Rh", "P", "Rh", "V", "Rh", "Rh", "V", "V", "Rh", "Rh", "Rh", "Rh", "Rh", "Rh", "V", "V", "V", "Rh", "Rh", "Rh", "Rh", "Rh", "Rh", "Rh", "Rh", "Rh", "V", "V", "V", "Rh", "Rh", "Rh", "Rh", "Rh", "Rh", "Rh", "Rh", "Rh", "V", "V", "V", "Rh", "Rh", "Rh"], "cartesian_positions_angstrom": [[2.153, 5.574, -17.136], [4.247, 7.242, -17.139], [6.418, 8.785, -17.076], [6.396, 4.027, -17.07], [4.223, 2.473, -16.978], [2.183, 0.728, -16.967], [6.407, 6.407, -15.971], [-0.004, 1.599, -15.939], [2.042, 3.245, -15.86], [4.363, 9.555, -15.861], [4.345, 4.92, -15.829], [2.058, 7.895, -15.824], [2.111, 5.538, -14.458], [4.291, 7.274, -14.459], [0.023, 9.292, -14.264], [6.39, 3.512, -14.257], [2.816, 0.167, -14.116], [3.593, 3.041, -14.118], [0.002, 6.409, -13.632], [6.413, 1.6, -12.748], [3.303, 8.135, -12.532], [3.113, 4.687, -12.532], [3.21, 1.605, -12.441], [0.08, 8.135, -12.362], [6.335, 4.682, -12.363], [1.561, 1.608, -11.419], [4.856, 1.597, -11.417], [1.706, 8.006, -11.342], [4.709, 4.815, -11.341], [4.843, 8.072, -11.305], [1.572, 4.748, -11.306], [4.787, 3.189, -10.231], [1.63, 0.018, -10.23], [4.785, 6.428, -10.218], [1.629, 6.392, -10.219], [1.57, 3.162, -10.203], [4.844, 0.044, -10.202], [6.412, 6.411, -9.096], [3.188, 3.178, -9.08], [3.226, 0.029, -9.078], [6.386, 3.198, -9.072], [0.028, 0.009, -9.072], [3.206, 6.41, -9.064], [6.406, 4.807, -7.952], [0.005, 8.013, -7.951], [3.206, 4.797, -7.948], [3.207, 8.023, -7.949], [6.411, 1.603, -7.931], [3.206, 1.604, -7.925], [1.602, 4.806, -6.812], [4.81, 8.014, -6.811], [4.808, 4.804, -6.809], [1.605, 8.017, -6.81], [1.603, 1.607, -6.795], [4.81, 1.599, -6.795], [1.604, 3.21, -5.668], [1.604, 6.411, -5.678], [1.6, 0.0, -5.668], [4.81, 3.205, -5.668], [4.806, 6.409, -5.677], [4.807, -0.003, -5.667], [3.203, -0.001, -4.534], [3.206, 3.206, -4.533], [3.205, 6.41, -4.537], [6.409, -0.0, -4.532], [6.411, 3.206, -4.532], [6.41, 6.41, -4.539], [3.205, 1.602, -3.399], [3.205, 4.807, -3.399], [3.205, 8.012, -3.399], [6.409, 1.602, -3.399], [6.409, 4.807, -3.399], [6.409, 8.012, -3.399], [4.807, 8.012, -2.266], [4.807, 1.602, -2.266], [4.807, 4.807, -2.266], [1.602, 8.012, -2.266], [1.602, 1.602, -2.266], [1.602, 4.807, -2.266], [4.807, 9.614, -1.133], [4.807, 3.205, -1.133], [4.807, 6.409, -1.133], [1.602, 9.614, -1.133], [1.602, 3.205, -1.133], [1.602, 6.409, -1.133], [0.0, 6.409, 0.0], [0.0, 0.0, 0.0], [0.0, 3.205, 0.0], [3.205, 6.409, 0.0], [3.205, 0.0, 0.0], [3.205, 3.205, 0.0], [0.0, 8.012, 1.133], [0.0, 1.602, 1.133], [0.0, 4.807, 1.133], [3.205, 8.012, 1.133], [3.205, 1.602, 1.133], [3.205, 4.807, 1.133], [1.602, 4.807, 2.266], [1.602, 8.012, 2.266], [1.602, 1.602, 2.266], [4.807, 4.807, 2.266], [4.807, 8.012, 2.266], [4.807, 1.602, 2.266], [1.602, 6.409, 3.399], [1.602, 0.0, 3.399], [1.602, 3.205, 3.399], [4.807, 6.409, 3.399], [4.807, 0.0, 3.399], [4.807, 3.205, 3.399], [3.197, 3.196, 4.534], [3.2, 6.411, 4.543], [3.193, 0.002, 4.534], [0.008, 3.2, 4.527], [0.005, 6.411, 4.536], [0.011, 0.006, 4.529], [3.196, 4.793, 5.67], [3.192, 8.024, 5.681], [3.184, 1.596, 5.679], [0.008, 4.793, 5.66], [0.017, 8.025, 5.665], [0.009, 1.604, 5.671], [4.805, 1.591, 6.765], [4.821, 8.043, 6.764], [4.814, 4.776, 6.776], [1.595, 4.796, 6.816], [1.593, 8.022, 6.852], [1.59, 1.609, 6.858], [4.822, 6.421, 7.821], [4.804, 3.148, 7.917], [4.824, 0.029, 7.923], [1.594, 6.382, 7.97], [1.584, 3.227, 8.01], [1.58, 0.014, 8.035], [3.276, 6.408, 8.965], [6.34, 6.384, 9.041], [3.268, 0.038, 9.081], [3.223, 3.204, 9.097], [6.366, 3.175, 9.12], [6.334, 0.028, 9.184], [3.349, 7.998, 10.087], [3.617, 4.849, 10.129], [5.923, 4.798, 10.141], [6.24, 7.947, 10.194], [3.242, 1.619, 10.268], [6.359, 1.645, 10.426], [1.707, 7.787, 11.543], [4.645, 7.637, 11.938], [4.616, 2.426, 11.947], [1.759, 1.038, 11.974], [2.72, 5.483, 12.09], [0.219, 4.265, 12.235], [0.101, 9.001, 12.674], [4.522, 0.274, 13.485], [4.621, 5.055, 13.467], [0.295, 6.592, 13.538], [2.367, 3.346, 13.534], [0.192, 2.043, 13.537], [2.516, 8.332, 13.743], [4.518, 7.417, 14.742], [2.363, 1.006, 14.777], [4.518, 2.635, 14.774], [2.408, 5.789, 14.849], [0.262, 8.989, 14.919], [0.294, 4.22, 14.885], [4.514, 0.279, 16.125], [0.303, 6.638, 16.147], [2.409, 3.475, 16.133], [0.248, 1.822, 16.159], [2.412, 8.22, 16.211], [4.562, 5.054, 16.143], [4.566, 7.445, 17.492], [0.263, 4.234, 17.516], [2.412, 1.045, 17.458], [0.293, 9.054, 17.548], [2.428, 5.827, 17.515], [4.531, 2.648, 17.457], [2.42, 8.265, 18.834], [4.555, 5.037, 18.8], [0.271, 1.839, 18.795], [4.549, 0.244, 18.795], [0.284, 6.643, 18.823], [2.4, 3.429, 18.812], [2.412, 5.836, 20.182], [4.545, 2.666, 20.104], [0.267, 9.041, 20.16], [4.554, 7.452, 20.17], [0.279, 4.255, 20.146], [2.416, 1.013, 20.108], [0.28, 6.644, 21.466], [2.421, 3.473, 21.492], [4.544, 0.205, 21.492], [2.4, 8.223, 21.469], [4.566, 5.073, 21.469], [0.276, 1.842, 21.393]]}, "structure_relaxed_in_r2scan": {"lattice_angstrom": [[6.409, 0.0, 0.0], [0.0, 9.614, 0.0], [0.288, -4.57, 39.889]], "species": ["Rh", "Rh", "Rh", "Rh", "Rh", "Rh", "V", "Rh", "V", "V", "Rh", "Rh", "Rh", "Rh", "Rh", "Rh", "Rh", "Rh", "P", "P", "P", "P", "P", "P", "P", "B", "B", "B", "B", "B", "B", "P", "P", "P", "P", "P", "P", "B", "B", "B", "B", "B", "B", "P", "P", "P", "P", "P", "P", "B", "B", "B", "B", "B", "B", "P", "P", "P", "P", "P", "P", "B", "B", "B", "B", "B", "B", "P", "P", "P", "P", "P", "P", "B", "B", "B", "B", "B", "B", "P", "P", "P", "P", "P", "P", "B", "B", "B", "B", "B", "B", "P", "P", "P", "P", "P", "P", "B", "B", "B", "B", "B", "B", "P", "P", "P", "P", "P", "P", "B", "B", "B", "B", "B", "B", "P", "P", "P", "P", "P", "P", "B", "B", "B", "B", "B", "B", "P", "P", "P", "P", "P", "P", "B", "B", "B", "B", "B", "B", "P", "P", "P", "P", "P", "P", "Rh", "Rh", "Rh", "Rh", "Rh", "Rh", "P", "Rh", "V", "Rh", "Rh", "V", "V", "Rh", "Rh", "Rh", "Rh", "Rh", "Rh", "V", "V", "V", "Rh", "Rh", "Rh", "Rh", "Rh", "Rh", "Rh", "Rh", "Rh", "V", "V", "V", "Rh", "Rh", "Rh", "Rh", "Rh", "Rh", "Rh", "Rh", "Rh", "V", "V", "V", "Rh", "Rh", "Rh"], "cartesian_positions_angstrom": [[2.154, 5.563, -17.143], [4.247, 7.253, -17.147], [6.422, 8.793, -17.107], [6.39, 4.022, -17.108], [4.235, 2.465, -16.995], [2.169, 0.743, -16.973], [6.407, 6.404, -15.957], [-0.01, 1.601, -15.92], [2.043, 3.252, -15.87], [4.362, 9.568, -15.87], [4.355, 4.921, -15.848], [2.048, 7.894, -15.848], [2.111, 5.58, -14.484], [4.294, 7.238, -14.484], [0.006, 9.294, -14.285], [6.408, 3.513, -14.28], [2.848, 0.118, -14.112], [3.561, 3.08, -14.117], [-0.002, 6.413, -13.608], [6.411, 1.599, -12.722], [3.314, 8.111, -12.528], [3.1, 4.704, -12.531], [3.206, 1.601, -12.449], [0.08, 8.139, -12.359], [6.332, 4.682, -12.363], [1.558, 1.605, -11.414], [4.855, 1.596, -11.414], [1.711, 8.004, -11.343], [4.702, 4.813, -11.345], [4.842, 8.063, -11.306], [1.57, 4.756, -11.308], [4.774, 3.186, -10.231], [1.639, 0.017, -10.23], [4.793, 6.422, -10.214], [1.62, 6.395, -10.214], [1.567, 3.164, -10.2], [4.845, 0.04, -10.197], [6.411, 6.408, -9.089], [3.185, 3.175, -9.078], [3.227, 0.03, -9.076], [6.38, 3.196, -9.076], [0.033, 0.008, -9.075], [3.206, 6.408, -9.067], [6.405, 4.804, -7.951], [0.007, 8.014, -7.951], [3.204, 4.796, -7.95], [3.208, 8.022, -7.95], [6.41, 1.602, -7.933], [3.206, 1.603, -7.923], [1.601, 4.804, -6.812], [4.811, 8.013, -6.813], [4.806, 4.803, -6.81], [1.606, 8.015, -6.81], [1.602, 1.606, -6.795], [4.81, 1.598, -6.794], [1.604, 3.208, -5.668], [1.605, 6.41, -5.677], [1.6, -0.001, -5.668], [4.811, 3.206, -5.668], [4.806, 6.408, -5.677], [4.807, -0.004, -5.668], [3.204, -0.001, -4.533], [3.206, 3.206, -4.533], [3.205, 6.409, -4.536], [6.408, -0.001, -4.532], [6.412, 3.206, -4.532], [6.41, 6.409, -4.539], [3.205, 1.602, -3.399], [3.205, 4.807, -3.399], [3.205, 8.012, -3.399], [6.409, 1.602, -3.399], [6.409, 4.807, -3.399], [6.409, 8.012, -3.399], [4.807, 8.012, -2.266], [4.807, 1.602, -2.266], [4.807, 4.807, -2.266], [1.602, 8.012, -2.266], [1.602, 1.602, -2.266], [1.602, 4.807, -2.266], [4.807, 9.614, -1.133], [4.807, 3.205, -1.133], [4.807, 6.409, -1.133], [1.602, 9.614, -1.133], [1.602, 3.205, -1.133], [1.602, 6.409, -1.133], [0.0, 6.409, 0.0], [0.0, 0.0, 0.0], [0.0, 3.205, 0.0], [3.205, 6.409, 0.0], [3.205, 0.0, 0.0], [3.205, 3.205, 0.0], [0.0, 8.012, 1.133], [0.0, 1.602, 1.133], [0.0, 4.807, 1.133], [3.205, 8.012, 1.133], [3.205, 1.602, 1.133], [3.205, 4.807, 1.133], [1.602, 4.807, 2.266], [1.602, 8.012, 2.266], [1.602, 1.602, 2.266], [4.807, 4.807, 2.266], [4.807, 8.012, 2.266], [4.807, 1.602, 2.266], [1.602, 6.409, 3.399], [1.602, 0.0, 3.399], [1.602, 3.205, 3.399], [4.807, 6.409, 3.399], [4.807, 0.0, 3.399], [4.807, 3.205, 3.399], [3.196, 3.2, 4.536], [3.2, 6.41, 4.546], [3.192, 0.005, 4.538], [0.007, 3.201, 4.529], [0.004, 6.411, 4.54], [0.011, 0.007, 4.532], [3.197, 4.794, 5.672], [3.188, 8.026, 5.68], [3.184, 1.602, 5.68], [0.006, 4.793, 5.662], [0.012, 8.028, 5.666], [0.01, 1.607, 5.671], [4.805, 1.598, 6.768], [4.815, 8.042, 6.767], [4.815, 4.775, 6.78], [1.594, 4.8, 6.818], [1.587, 8.024, 6.857], [1.59, 1.612, 6.861], [4.816, 6.419, 7.824], [4.807, 3.149, 7.926], [4.814, 0.034, 7.916], [1.593, 6.387, 7.966], [1.587, 3.23, 8.001], [1.576, 0.021, 8.034], [3.272, 6.409, 8.979], [6.34, 6.391, 9.045], [3.261, 0.045, 9.092], [3.222, 3.206, 9.108], [6.38, 3.175, 9.129], [6.325, 0.046, 9.178], [3.359, 8.001, 10.095], [3.604, 4.851, 10.145], [5.928, 4.803, 10.136], [6.229, 7.975, 10.171], [3.241, 1.622, 10.263], [6.358, 1.644, 10.426], [1.676, 7.721, 11.496], [4.693, 7.624, 11.959], [4.594, 2.387, 11.942], [1.804, 1.005, 11.989], [2.748, 5.497, 12.139], [0.2, 4.292, 12.23], [0.113, 8.986, 12.676], [4.523, 0.249, 13.506], [4.636, 5.046, 13.458], [0.305, 6.599, 13.57], [2.384, 3.351, 13.54], [0.237, 2.062, 13.534], [2.509, 8.346, 13.722], [4.507, 7.403, 14.702], [2.361, 1.026, 14.772], [4.545, 2.612, 14.747], [2.403, 5.811, 14.877], [0.259, 8.99, 14.914], [0.309, 4.212, 14.886], [4.52, 0.292, 16.141], [0.309, 6.657, 16.176], [2.418, 3.482, 16.146], [0.255, 1.819, 16.153], [2.418, 8.214, 16.182], [4.571, 5.043, 16.136], [4.562, 7.434, 17.493], [0.275, 4.224, 17.508], [2.404, 1.035, 17.471], [0.295, 9.042, 17.535], [2.44, 5.808, 17.517], [4.538, 2.635, 17.453], [2.423, 8.275, 18.835], [4.57, 5.05, 18.808], [0.277, 1.844, 18.796], [4.552, 0.234, 18.787], [0.29, 6.641, 18.81], [2.415, 3.433, 18.808], [2.42, 5.832, 20.18], [4.555, 2.653, 20.1], [0.279, 9.041, 20.144], [4.559, 7.442, 20.166], [0.281, 4.251, 20.135], [2.421, 1.017, 20.106], [0.285, 6.64, 21.489], [2.426, 3.469, 21.488], [4.55, 0.216, 21.488], [2.408, 8.212, 21.465], [4.565, 5.068, 21.47], [0.285, 1.841, 21.396]]}}], "notes_on_the_results": {"notes": ["in cell 1 the two interfaces together are rich in the semiconductor's anions, as the search could choose among a face's endings and add atoms; a real contact with fewer to draw on could have another barrier", "the search could add or remove atoms at the chemical potentials given, as if from a reservoir, and the interface energy includes what that gained; had the two crystals been their only source, with pure elements left over, the same cells would give 1.91 J/m², or less if those elements reacted in turn"]}, "run_times": ["structure search with the learned potential PET-MAD, 3 runs (150 to 194 atoms): 650 to 1,654 s each on 16 vCPUs (AMD EPYC, Intel Xeon).", "r²SCAN relaxation in our DFT code (194 atoms): 122 s on 16 vCPUs (AMD EPYC).", "r²SCAN single point in our DFT code (194 atoms): 1,608 s on 16 vCPUs (AMD EPYC)."]}